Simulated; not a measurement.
{"formula": "Ti2Ge3Si", "space_group": "C222_1", "property": "orbital make-up of the electronic states", "method": {"name": "r²SCAN, with Löwdin's projections of the states", "program": "our DFT code", "known_error": "In our tests on 61 crystals, our DFT code and VASP agreed within 0.05 eV on a centre and 1 point on a share nine times in ten, but another choice of orbitals often changes a share by 10 to 60% of itself, and typically moves a centre by 0.1 eV, or by 0.3 for an early metal's d and 0.7 for a metal's p."}, "notes": ["Our DFT code projects the states on free atoms' orbitals, made orthogonal by Löwdin's method, and our own script averages over energy, so counts and shares are approximate.", "A shell's centre is the mean energy of the middle 80% of its filled states, over all its element's atoms, and its marks are the means around their 10% and 90% points. Its count includes its share of the bonds, so a formally empty shell has one too.", "Energies are from the Fermi level, and states are counted down to −17 eV. A shell may have gaps between its marks, so its centre is a mean and needn't be a level. Weight in a distant band can pull a mark far out, and the centre too.", "Densities of states are of both spins, and are converged to about 5%, except beside narrow peaks and in dips. Those at the Fermi level are averaged over about 0.1 eV, so beside a steep edge they take in its tail.", "The rest of the states lies in shells that aren't named, such as most elements' outer s, or in no orbital, as between the atoms. Most metals' empty p shells aren't projected on, so their neighbours' counts and shares take in part of that weight."], "structure": {"cell": {"a": 4.967, "b": 8.526, "c": 8.701}, "sites": [["Ti", "4a", 0.2468, 0, 0], ["Ti", "4b", 0, 0.2484, 0.25], ["Ge", "4b", 0, 0.5824, 0.25], ["Ge", "8c", 0.2443, 0.1661, 0.5032], ["Si", "4b", 0, 0.9156, 0.25]], "relaxed_in": "r²SCAN", "starting_structure": "an ordered model of a disordered alloy, made by putting other elements into a structure from the Materials Project or the Crystallography Open Database and relaxing it with the learned potential PET-OMat"}, "values": {"filled_shells": {"Ti 3d": {"electrons_per_atom": 3.1, "centre_eV": -1.78, "lower_mark_eV": -5.9, "upper_mark_eV": -0.4}, "Ge 4s": {"electrons_per_atom": 1.4, "centre_eV": -8.57, "lower_mark_eV": -12.0, "upper_mark_eV": -3.3}, "Ge 4p": {"electrons_per_atom": 2.7, "centre_eV": -3.85, "lower_mark_eV": -9.3, "upper_mark_eV": -1.1}, "Si 3p": {"electrons_per_atom": 2.7, "centre_eV": -3.78, "lower_mark_eV": -9.4, "upper_mark_eV": -1.1}}, "states_at_the_fermi_level_per_eV_per_atom": 0.35, "mean_states_per_eV_per_atom_in_ranges_from_the_fermi_level": {"−1.5 to 0 eV": 0.6, "−0.3 to 0 eV": 0.4, "0 to 0.3 eV": 0.28, "0 to 1.5 eV": 0.45}, "shares_at_the_fermi_level_percent": {"Ti 3d": 70, "Ge 4p": 18, "Si 3p": 6, "Ge 4s": 2, "the rest": 4}, "states_at_the_fermi_level_per_eV_per_atom_of_its_element": {"Ti 3d": 0.74, "Ge 4s": 0.015, "Ge 4p": 0.13, "Si 3p": 0.12}}, "ground_state": {"method": "r²SCAN", "program": "our DFT code", "energy_above_hull_meV_per_atom": 77, "magnetic_order": "none"}, "notes_on_the_results": {"notes": ["Within 1.5 eV of the Fermi level the density of states, per eV and atom and averaged over about 0.1 eV, is highest (0.84) at −1.30 eV. Within 1.5 eV of the Fermi level it is lowest (0.23) at +0.35 eV."]}, "run_times": {"this_property": ["Our DFT code, r²SCAN single point with density of states (12 atoms, 256 k-points, 1,800-point k-mesh for the density of states): 48 s on 16 vCPUs (AMD EPYC)."]}}